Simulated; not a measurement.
{"formula": "Y2Pt4InAl3", "space_group": "P-4m2", "property": "orbital make-up of the electronic states", "method": {"name": "r²SCAN, with Löwdin's projections of the states", "program": "our DFT code", "known_error": "In our tests on 61 crystals, our DFT code and VASP agreed within 0.05 eV on a centre and 1 point on a share nine times in ten, but another choice of orbitals often changes a share by 10 to 60% of itself, and typically moves a centre by 0.1 eV, or by 0.3 for an early metal's d and 0.7 for a metal's p."}, "notes": ["Our DFT code projects the states on free atoms' orbitals, made orthogonal by Löwdin's method, and our own script averages over energy, so counts and shares are approximate.", "A shell's centre is the mean energy of the middle 80% of its filled states, over all its element's atoms, and its marks are the means around their 10% and 90% points. Its count includes its share of the bonds, so a formally empty shell has one too.", "Energies are from the Fermi level, and states are counted down to −12 eV, or −17 for Y 4d, In 5s, In 5p and Al 3p. A shell may have gaps between its marks, so its centre is a mean and needn't be a level. Weight in a distant band can pull a mark far out, and the centre too.", "Densities of states are of both spins, and are converged to about 5%, except beside narrow peaks and in dips. Those at the Fermi level are averaged over about 0.1 eV, so beside a steep edge they take in its tail.", "The rest of the states lies in shells that aren't named, such as most elements' outer s, or in no orbital, as between the atoms. Most metals' empty p shells aren't projected on, so their neighbours' counts and shares take in part of that weight.", "The d shell of Y is wide enough to take in part of the neighbours' states, so its weight in the filled states and at the Fermi level can be too high.", "These states are calculated without spin–orbit coupling, which would split In 5p and Pt 5d."], "values": {"filled_shells": {"Y 4d": {"electrons_per_atom": 1.9, "centre_eV": -2.69, "lower_mark_eV": -6.3, "upper_mark_eV": -0.3}, "Pt 5d": {"electrons_per_atom": 9.0, "centre_eV": -3.91, "lower_mark_eV": -5.6, "upper_mark_eV": -2.4}, "In 5s": {"electrons_per_atom": 1.0, "centre_eV": -6.53, "lower_mark_eV": -9.3, "upper_mark_eV": -1.7}, "In 5p": {"electrons_per_atom": 2.3, "centre_eV": -3.61, "lower_mark_eV": -7.4, "upper_mark_eV": -0.4}, "Al 3p": {"electrons_per_atom": 2.2, "centre_eV": -3.54, "lower_mark_eV": -7.0, "upper_mark_eV": -0.5}}, "states_at_the_fermi_level_per_eV_per_atom": 0.53, "mean_states_per_eV_per_atom_in_ranges_from_the_fermi_level": {"−1.5 to 0 eV": 0.42, "−0.3 to 0 eV": 0.49, "0 to 0.3 eV": 0.54, "0 to 1.5 eV": 0.46}, "shares_at_the_fermi_level_percent": {"Y 4d": 31, "Al 3p": 28, "Pt 5d": 18, "In 5p": 13, "In 5s": 1, "the rest": 10}, "states_at_the_fermi_level_per_eV_per_atom_of_its_element": {"Y 4d": 0.82, "Pt 5d": 0.23, "In 5s": 0.041, "In 5p": 0.69, "Al 3p": 0.48}}, "structure": {"cell": {"a": 4.152, "c": 10.978}, "sites": [["Y", "2g", 0, 0.5, 0.2483], ["Pt", "1a", 0, 0, 0], ["Pt", "1b", 0.5, 0.5, 0], ["Pt", "2g", 0, 0.5, 0.6533], ["In", "1c", 0.5, 0.5, 0.5], ["Al", "1d", 0, 0, 0.5], ["Al", "2g", 0, 0.5, 0.8736]], "relaxed_in": "r²SCAN", "starting_structure": "a calculated one from the Alexandria database"}, "ground_state": {"method": "r²SCAN", "program": "our DFT code", "energy_above_hull_meV_per_atom": 68, "magnetic_order": "none"}, "notes_on_the_results": {"notes": ["Within 1.5 eV of the Fermi level the density of states, per eV and atom and averaged over about 0.1 eV, is highest (0.57) at +0.25 eV. Within 1.5 eV of the Fermi level it is lowest (0.29) at the upper end of that range."]}, "run_times": {"this_property": ["Our DFT code, r²SCAN single point with density of states (10 atoms, 324 k-points, 1,536-point k-mesh for the density of states): 34 s on 16 vCPUs (AMD EPYC)."]}}